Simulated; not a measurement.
{"formula": "FeSi4As4", "space_group": "P1", "property": "Pockels effect", "method": {"name": "r²SCAN perturbation theory for χ⁽²⁾, the Raman tensors, the Born charges and the vibrations at Γ, in a clamped cell at 0 K and at low optical frequency", "program": "The DFT code, with our own scripts for combining those by Veithen, Gonze and Ghosez's formula", "known_error": "In our tests on three crystals whose gaps in r²SCAN are under 1.5 eV, CdSe's r was 0.9 times the measured one, GaAs's 1.4 times, and CuCl's had the wrong sign."}, "notes": ["r is in Voigt's notation, with x along a and y in the plane of a and b. Symmetry gives the entries that aren't listed, and all change sign in the inverted crystal.", "Each largest value is over all polarisations of the light and directions of the field. The field's sense, which isn't given, is the one that makes r positive, and its parts' signs follow that.", "A field E changes the refractive index n by −n³rE/2.", "The electrons' and the ions' parts are given for the six largest entries only.", "The remaining notes are on the crystal's structure and ground state.", "r²SCAN puts the magnetic metals Cr, Fe and Co too low in energy beside many of their compounds, so one that has been made can seem unstable, most of all where that element is among its competing phases.", "The gap in r²SCAN is typically 20 to 30% too narrow, by our tests."], "structure": {"cell": {"a": 5.073, "b": 5.781, "c": 6.3, "alpha": 85.16, "beta": 68.42, "gamma": 70.17}, "sites": [["Fe", "1a", 0, 0, 0], ["Si", "1a", 0.2402, 0.3536, 0.4351], ["Si", "1a", 0.3345, 0.6206, 0.8926], ["Si", "1a", 0.6936, 0.7943, 0.2132], ["Si", "1a", 0.8551, 0.98, 0.7082], ["As", "1a", 0.1617, 0.0223, 0.3142], ["As", "1a", 0.3335, 0.2321, 0.7744], ["As", "1a", 0.6372, 0.4163, 0.1194], ["As", "1a", 0.7621, 0.6573, 0.5694]], "relaxed_in": "r²SCAN", "starting_structure": "a calculated one from the Alexandria database"}, "values": {"largest_r_pm_per_V": 0.61, "largest_n3r_pm_per_V": 40.7, "largest_n3r_over_the_permittivity_along_the_field_pm_per_V": 2.03, "of_the_largest_r": {"light_polarised": "at θ = 57° from z and φ = −22° from x", "field": "at θ = 53° from z and φ = −91° from x", "electrons_part_pm_per_V": 0.39, "ions_part_pm_per_V": 0.22, "clamped_permittivity_along_the_field": 18.4, "vibrations_that_give_most": [{"frequency_cm-1": 256, "part_pm_per_V": 0.11, "kinetic_energy": "66% on Fe and 26% on As"}, {"frequency_cm-1": 406, "part_pm_per_V": -0.1, "kinetic_energy": "80% on Si and 12% on As"}]}, "of_the_largest_n3r": {"light_polarised": "at θ = 43° from z and φ = −154° from x", "field": "at θ = 16° from z and φ = 149° from x", "refractive_index": 4.108, "r_pm_per_V": 0.59, "electrons_part_pm_per_V": 0.4, "ions_part_pm_per_V": 0.19, "vibrations_that_give_most": [{"frequency_cm-1": 341, "part_pm_per_V": 0.15, "kinetic_energy": "78% on Si and 21% on As"}, {"frequency_cm-1": 373, "part_pm_per_V": 0.14, "kinetic_energy": "77% on Si and 14% on Fe"}]}, "of_the_largest_n3r_over_the_permittivity": {"light_polarised": "at θ = 45° from z and φ = −161° from x", "field": "at θ = 10° from z and φ = 88° from x", "refractive_index": 4.119, "r_pm_per_V": 0.57, "electrons_part_pm_per_V": 0.37, "ions_part_pm_per_V": 0.2, "clamped_permittivity_along_the_field": 19.6, "vibrations_that_give_most": [{"frequency_cm-1": 341, "part_pm_per_V": 0.17, "kinetic_energy": "78% on Si and 21% on As"}, {"frequency_cm-1": 427, "part_pm_per_V": -0.15, "kinetic_energy": "80% on Si and 15% on As"}]}, "r_pm_per_V": {"r53": -0.43, "r12": 0.33, "r32": 0.27, "r62": -0.24, "r11": 0.21, "r31": -0.2, "r41": 0.19, "r63": 0.17, "r21": -0.15, "r33": 0.14, "r23": 0.13, "r52": 0.11, "r22": 0.06, "r43": -0.06, "r13": 0.02, "r51": 0.01, "r42": 0.01, "r61": -0.01}, "electrons_parts_pm_per_V": {"r53": -0.31, "r12": 0.14, "r32": 0.08, "r62": -0.1, "r11": 0.25, "r31": -0.32}, "ions_parts_pm_per_V": {"r53": -0.12, "r12": 0.19, "r32": 0.2, "r62": -0.13, "r11": -0.04, "r31": 0.12}, "refractive_indices_for_light_polarised": {"at θ = 42° from z and φ = −22° from x": 3.913, "at θ = 84° from z and φ = 75° from x": 3.985, "at θ = 48° from z and φ = 170° from x": 4.143}}, "ground_state": {"method": "r²SCAN", "program": "dft", "energy_above_hull_meV_per_atom": 82, "magnetic_order": "none"}, "notes_on_the_results": {"notes": ["The electrons' response keeps r²SCAN's own gap, which is about 1.2 eV on its k-mesh, though a mesh can miss the band edges. The cell is clamped, as above its acoustic resonances, so the part that a piezoelectric strain adds is left out."]}, "run_times": {"this_property": ["r²SCAN DFPT Raman tensors and χ⁽²⁾ with their ground state (9 atoms, 80 k-points, 504-point k-mesh for the density and further k-points of its own for the field's response): 15 min on 16 vCPUs (Intel Xeon).", "r²SCAN DFPT Γ-point phonons, permittivity and Born charges with their ground state (9 atoms, 150 k-points, further k-points of its own for the field's response): 55 s on 16 vCPUs (AMD EPYC).", "Together these used 4.2 vCPU-hours."]}}